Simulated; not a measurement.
{"formula": "ZnIrCl6", "space_group": "C2", "property": "band gap", "method": {"name": "HSE06, without phonons or spin–orbit coupling", "program": "The DFT code (and the DFT code for the ground state's spin–orbit coupling)", "known_error": "In our one test on a magnet of a 4d or 5d metal HSE06's gap was about 2 eV wider than the measured one, and in 44 magnetic insulators of 3d metals it missed by 0.7 eV on average."}, "notes": ["The least direct gap is taken within one spin.", "HSE06 with spin–orbit coupling isn't set up here for magnets.", "Spin–orbit coupling, which is left out, may change this gap.", "An atomic sphere holds only a third to three quarters of a 4d or 5d ion's spin.", "Coordinates of k are in the reciprocal axes of the conventional cell.", "The remaining notes are on the crystal's structure and ground state.", "The ground state's two gaps alone don't show whether spin–orbit coupling has inverted the bands.", "Without a U, r²SCAN+rVV10 can turn an insulating oxide or halide with moments into a metal.", "The magnetic orders were compared without spin–orbit coupling, which is strong on Ir, and can change which is lowest.", "r²SCAN+rVV10 can give a metal moments that are too large, or that the real one lacks, and can choose the wrong order."], "structure": {"cell": {"a": 6.066, "b": 10.506, "c": 5.975, "beta": 109.77}, "sites": [["Zn", "2a", 0, 0, 0], ["Ir", "2a", 0, 0.3322, 0], ["Cl", "4c", 0.2278, 0.1732, 0.2391], ["Cl", "4c", 0.2365, 0.3363, 0.766], ["Cl", "4c", 0.2414, 0.4871, 0.2375]], "relaxed_in": "r²SCAN+rVV10", "starting_structure": "a calculated one from the Open Quantum Materials Database"}, "values": {"band_gap_eV": 0.47, "gap_type": "indirect", "valence_top_at": "zone-boundary point k = (0, 1, 0)", "conduction_bottom_at": "Γ", "least_direct_gap_eV": 0.83, "least_direct_gap_at": "Γ", "band_gap_with_spin_orbit_eV": null, "sizes_of_the_largest_moments_within_atomic_spheres_μB": {"Ir": 0.58}}, "ground_state": {"method": "r²SCAN+rVV10", "program": "The DFT code, and the DFT code for spin–orbit coupling, in r²SCAN's locally collinear form", "energy_above_hull_meV_per_atom": 0, "band_gap_eV": 0.0, "band_gap_with_spin_orbit_eV": 0.2, "magnetic_order": "ferromagnetic"}, "notes_on_the_results": {"notes": ["Both edges belong to the minority spin.", "The remaining notes are on the crystal's structure and ground state.", "Spin–orbit coupling takes the ground state's largest spin moment from 0.46 to 0.14 μB.", "The run with the coupling has a gap of 0.20 eV, and the ground state has none without it, where one under 0.05 eV counts as none.", "With spin–orbit coupling, Ir's spin density can point many ways within each atom, and r²SCAN has no unique form for that. The run with it takes the locally collinear form, which follows the spin's direction at each point. The gap and Ir's spin can depend strongly on that choice, and on the code. The projected form, which is the DFT code's default and takes only the spin along one axis, tends to give narrower gaps, and the multicollinear form wider ones. None is known to be the most accurate."]}, "run_times": {"this_property": ["HSE06 single point with band energies, 3 runs (8 atoms, 100 k-points, spin-polarised): from 52 s to 75 s (both of those: bands at 15 k-points) on 16 vCPUs (AMD EPYC), summing to 3.1 min.", "PBEsol+U single point, 4 runs (8 atoms, 20 k-points, spin-polarised): 7 to 11 s each on 4 vCPUs (AMD EPYC), summing to 35 s.", "PBEsol+U search for the lowest filling of the orbitals (8 atoms, 20 k-points, spin-polarised, light settings): 45 s on 4 vCPUs (AMD EPYC).", "PBEsol+U single point (8 atoms, 20 k-points, spin-polarised): 19 s on 4 vCPUs (AMD EPYC).", "Together these used 56 vCPU-minutes."]}}